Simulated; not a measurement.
{"formula": "Ca2Au3Zn6", "space_group": "P-62m", "property": "Bader charges", "method": {"name": "r²SCAN, with Bader's analysis of the density", "program": "our DFT code", "known_error": "In our tests on over 100 crystals, our DFT code's and VASP's mean charges of an element differed by 0.01 e in the median, and by about 0.3 e at most, in perchlorates, where our DFT code's match a calculation with all the electrons."}, "notes": ["Sites are numbered by element in the order of the structure's list, and are given only where an element's atoms differ by 0.05 e or more.", "A Bader charge is not an oxidation state: in a salt it's usually smaller, and in an alloy it also counts how the atoms share the space.", "Our own script averages the atoms' charges, and gives any maximum of the density on a bond between two like atoms of a non-metal or metalloid to those atoms.", "Electrons between the atoms, as in an electride, count as an atom's unless the density has a maximum there.", "The values leave out spin–orbit coupling."], "structure": {"cell": {"a": 7.795, "c": 4.023}, "sites": [["Ca", "2c", "1/3", "2/3", 0], ["Au", "3g", 0.3939, 0, 0.5], ["Zn", "3f", 0.1867, 0, 0], ["Zn", "3g", 0.7228, 0, 0.5]], "relaxed_in": "r²SCAN", "starting_structure": "a calculated one from the Alexandria database"}, "values": {"mean_charges_e": {"Ca": 1.46, "Au": -1.21, "Zn": 0.12}, "charges_of_unlike_sites_e": {"Zn1": 0.03, "Zn2": 0.21}, "mean_basin_volumes_Å3": {"Ca": 13.9, "Au": 28.4, "Zn": 16.4}}, "ground_state": {"method": "r²SCAN", "program": "our DFT code", "energy_above_hull_meV_per_atom": 44, "magnetic_order": "none"}, "run_times": {"this_property": ["Our DFT code, r²SCAN single point with Bader charges (11 atoms, 588 k-points): 42 s on 4 vCPUs (AMD EPYC)."]}}